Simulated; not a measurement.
{"formula": "Ti3Co2Al", "space_group": "P4/mmm", "property": "magnetocrystalline anisotropy and orbital moments", "method": {"name": "r²SCAN with spin–orbit coupling, in the projected form, by second variation, summed by tetrahedra", "program": "dft", "known_error": "On 20 ferromagnetic metals in our tests, given their measured structures and orders, it had the measured easy direction for 16 and the anisotropy constant within a factor of two for 10, but another order can reverse its sign. r²SCAN has no unique form for spins that can tilt. On 60 random magnets with small cells, in the DFT code but with smearing, older PAW data and coarser k-meshes, the spin–orbit part in its multicollinear form, which we trust less, differed from the projected form's by a median of 21%, and had the other sign for 6. In the projected form, second variation came within 10% of self-consistent runs for 56 of the 58 of those that had both."}, "notes": ["The anisotropy is for 0 K, and includes the dipolar energy. We haven't tested the orbital moments against measurements.", "An element's sites are numbered as they come in the structure.", "The remaining notes are on the crystal's structure and ground state.", "r²SCAN puts the magnetic metals Cr, Fe and Co too low in energy beside many of their compounds, so one that has been made can seem unstable, most of all where that element is among its competing phases.", "r²SCAN can give a metal moments that are too large, or that the real one lacks, and can choose the wrong order."], "values": {"anisotropy_constant_MJ_per_m3": -0.024, "anisotropy_energy_meV_per_magnetic_atom": -0.0063, "easy_plane_at_right_angles_to": "c", "direction_is_clear_of_the_k_point_error": true, "field_that_turns_it_out_of_the_plane_T": 0.15, "spin_magnetisation_T": 0.38, "orbital_moments_μB": {"spins along c": {"Ti1": -0.012, "Ti2": 0.003, "Co": 0.044}, "spins along a": {"Ti1": -0.011, "Ti2": 0.001, "Co": 0.045}}}, "structure": {"cell": {"a": 3.014, "c": 9.426}, "sites": [["Ti", "1a", 0, 0, 0], ["Ti", "2g", 0, 0, 0.313], ["Co", "2h", 0.5, 0.5, 0.1585], ["Al", "1d", 0.5, 0.5, 0.5]], "relaxed_in": "r²SCAN", "starting_structure": "a guess, made by putting other elements into a known structure and scaling its cell"}, "ground_state": {"method": "r²SCAN", "program": "dft", "energy_above_hull_meV_per_atom": 48, "magnetic_order": "ferromagnetic"}, "notes_on_the_results": {"notes": ["Spin–orbit coupling is added to the collinear state by second variation. In r²SCAN the spin moments within atomic spheres are Ti1 −0.29, Ti2 0.17, Co 1.51 μB.", "The spins lie in the plane at right angles to c. Along c they cost 0.0063 meV per magnetic atom more, so K = −0.0236 MJ/m³, to within about 0.0024 from the k-points and how they are summed.", "In meV per magnetic atom, the energy along a less that along c is made of −0.0011 from spin–orbit coupling in second variation with smearing, +0.0004 from removing the smearing and −0.0056 from the dipolar fields between the atoms (without a sample's shape). Half the change in each element's spin–orbit energy is Ti +0.0003, Co −0.0012, Al −0.0004. That splits what two elements cause together equally between them, and would add up to the first part if second order were exact.", "Orbital moments are means over a site's atoms, projected on orthogonalised (Löwdin) atomic orbitals, in second variation, and positive where parallel to the atom's spin.", "As a magnet it has no easy axis, and so no magnetic hardness.", "The dipolar part is summed over the spin density of the run without spin–orbit coupling. It leaves out each atom's field on itself, taking an atom to be all the points that lie nearest to it.", "In its projected form, r²SCAN sees the spin density only along the direction that is being tested, so a tilt of the spins away from that direction has no exchange field.", "The finest k-mesh has 3,456 points. The directions' energies are summed on it by tetrahedra, which have no smearing but converge more slowly with the k-mesh. The density, the spin and orbital moments and the elements' shares have a Gaussian smearing of 0.1 eV. The PAW data and the cutoff, of 561 eV, are the defaults of the DFT code."]}, "run_times": {"this_property": ["r²SCAN single point (6 atoms, 432 k-points, spin-polarised): 26 s on 4 vCPUs (Intel Xeon).", "NumPy and SciPy, dipolar sum over the spin density: 4 s on 4 vCPUs (Intel Xeon).", "r²SCAN single point with force-theorem magnetic anisotropy, continued from the converged state (6 atoms, 432 k-points, 3,456-point k-mesh for the non-self-consistent bands, spin-polarised): 3.0 min on 4 vCPUs (Intel Xeon).", "Together these used 14 vCPU-minutes."]}}